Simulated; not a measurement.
{"title": "HF replacing OH on (*O)₂Si(OH)₂, with a second HF as the proton's relay, on α-quartz SiO₂(0001) with 9.7 geminal silanols per nm²", "sort": "exchange of an end group", "process": "chemical etching, by neutral molecules or atoms in a vacuum, with no ions, light or solvent", "equation": "(*O)₂Si(OH)₂ + HF(g) + HF(g) → (*O)₂SiF(OH) + HF(g) + H₂O(g)", "notation": "A star marks an atom that is bound to the rest of the solid, a dot a dangling bond, and (g) one molecule or atom in the gas.", "surface": "α-quartz SiO₂(0001) with 9.7 geminal silanols per nm².", "molecules": ["HF, hydrogen fluoride"], "series": [{"series": "A molecule breaks one of a surface atom's bonds (the etchant: HF; the surface: α-quartz SiO₂(0001) with 9.7 geminal silanols per nm²; the site: 1; the bond: to OH; the atom's end groups: (OH)₂; the atom's bonds to the solid: 2)", "what_changes": "the proton's relay", "here": "HF"}, {"series": "A molecule breaks one of a surface atom's bonds (the etchant: HF; the proton's relay: HF; the surface: α-quartz SiO₂(0001) with 9.7 geminal silanols per nm²; the site: 1; the atom's bonds to the solid: 2; the kind of bond: an end group's)", "what_changes": "the atom's end groups", "here": "(OH)₂, bond to OH"}, {"series": "A molecule breaks one of a surface atom's bonds (the etchant: HF; the proton's relay: HF; the atom's end groups: (OH)₂; the atom's bonds to the solid: 2; the kind of bond: an end group's)", "what_changes": "the surface and its site", "here": "α-quartz SiO₂(0001) with 9.7 geminal silanols per nm²; site 1; (*O)₂Si(OH)₂; bond to OH"}], "method": {"slab": "The slab was cut from the bulk crystal, with five planes of Si. Its lowest layers are held at the bulk's places, and their cut bonds are capped with OH. Its top was annealed with the learned potential PET-MAD-S 1.6, and r²SCAN+rVV10 then chose among several forms. For this record DFT relaxed all but the 56 held atoms of the slab's 147 (Si₃₅H₂₈O₈₄), in a periodic cell of 12.88 by 12.88 Å at 120° (1.44 nm²) that is 25 Å high.", "dft": "Plane-wave PAW DFT in our DFT code, with a cutoff of 570 eV (around which the plane waves fade out), the Γ point alone, Gaussian smearing of 0.01 eV and a dipole correction. Each gas is one molecule in a box, at the same cutoff. Structures were converged on r²SCAN+rVV10's own forces, to 0.03 eV/Å unless a doubt says otherwise, by our optimiser, in which a learned potential only chooses the next point. Each energy is then a single point with a search for lower electronic states, magnetic ones included. The values in HSE06-D3(BJ), rev-vdW-DF2, RPBE and ωB97M-V are such single points on r²SCAN+rVV10's structures, and not those methods' own minima or saddles. RPBE has no dispersion term, so can put a state that dispersion binds, as it does a large adsorbed molecule, far too high. VASP 6.6.1 repeated r²SCAN+rVV10's single points, with its own PAW datasets and a cutoff of 600 eV.", "search": "Paths were searched with the potential PET-MAD (PET-MAD-S 1.6, learned from r²SCAN without spin), with D3(BJ) added. From 2 choices of reacting atoms it relaxed 171 poses with the bonds half made, tried to climb from 22 of them to saddles, and drove the bonds from 16 other starts, and found 36 paths, repeats included. 6 of the lowest paths were then tried in DFT. The record gives one that runs downhill from the gas if there is one, and otherwise the lowest, preferring those without side reactions. Each saddle has a negative curvature in DFT, and was followed down on both sides. A lower path, or another reaction altogether, may exist. Any barrier between the gas and the path's start wasn't searched for in DFT. Beside those counts, a second search from 30 new starts, with another learned potential, offered DFT two further paths. The lowest product was also sought by a second search, from new starts. Adsorbed forms were then sought again, by 236 relaxations on PET-MAD, this time also keeping those in which a proton passes to a base. DFT relaxed none of the new forms. DFT also relaxed an adsorbed form that an earlier search had met on this surface, for this step or another. That gave the adsorbed complex.", "clusters": "A value “on a cluster” is the slab's in ωB97M-V, plus the named method's less ωB97M-V's on H6F2O4Si, which is cut from each structure around the reacting atoms, with H on its 2 cut bonds. A gas is its own cluster. Those runs are our DFT code's, all-electron and scalar-relativistic, with the functionals in x2c-TZVPPall with added diffuse functions, and with no counterpoise correction. CCSD(T) is on restricted Hartree–Fock orbitals, with a frozen core and frozen natural orbitals, in x2c-TZVPPall, and MP2 adds the step to x2c-QZVPPall with diffuse functions, without extrapolating. Whatever the cluster leaves out, such as most of a molecule's binding by dispersion, stays the hybrid's. As a test of the cut, the change from r²SCAN+rVV10 to ωB97M-V in the barrier differs by 0.10 eV between cluster and slab, or 13% of that value.", "zero_point_terms": "They are harmonic, from the vibrations of 11 atoms at and around the reacting bonds, with all the others held.", "warnings": "The optimiser's points go through the program's interface for dynamics, which can warn of a trajectory's energy whenever the search jumps to an unrelated structure. A real change of electronic state at a given structure shows against its single point, and is then listed as a doubt."}, "known_errors": ["Where 17 saddles from the same search were set against experiments, mostly for small molecules on silicon and metals, r²SCAN+rVV10's energy from the gas was off by 0.38 eV on average (70% of their mean size), and too low in 16. Against seven measured activation energies of eliminations from silanes, halodisilanes and germanes in the gas, r²SCAN+rVV10 with zero-point terms was off by 0.18 eV on average (8%), and missed our mark on the changes between like reactions (0.28 eV off, or about 100% of their mean size). On those molecules ωB97M-V (7%) and CCSD(T) (5%) met our marks. The highest step of one atom's removal didn't predict the measured activation energies of eight whole etches of Si and SiO₂, and missed our mark. Three of those, all by halogens or their atoms, had a stage for which no path to a stable product was found, and the other five were off by 0.8 eV on average (about 80%).", "In a random 44 steps with a whole barrier, a harder search from another seed moved that by a mean 0.04 eV (3%), and lowered no highest saddle by over 0.05 eV, but in two it found only a barrier 0.3 or 0.5 eV (5 or 48%) higher. Of eight with a partial or stray path, it lowered one by 1.05 eV (75% of those barriers' mean). Of 11 with no barrier, it gave a saddle in one. ", "Energies are electronic ones, extrapolated to no smearing, with no zero-point, thermal or entropy terms and no spin–orbit coupling. They hold for this slab and coverage, and the slab's size wasn't varied for this case.", "A lower adsorbed form may still lie nearby. "], "reacting_bonds": {"mechanism_searched": "The reacting Si atom gains F, and the O atom from which it parts gains H. The proton goes by way of a second HF, which takes it and gives up one of its own.", "site_and_mechanism": "by a relay", "bonds_to_form": ["Si85–F148", "F150–H149", "O120–H151"], "bonds_to_break": ["F148–H149", "F150–H151", "Si85–O120"]}, "outcome": "One saddle was found on the path. The step's largest rise is from the path's end to the products apart.", "values": [{"quantity": "barrier", "definition": "The energy of the saddle less that of the adsorbed complex. The path itself starts 0.24 eV above the latter, and no barrier between those two was calculated.", "eV": {"r²SCAN+rVV10": 0.79, "CCSD(T) on a cluster": 0.97, "HSE06-D3(BJ)": 0.99, "rev-vdW-DF2": 0.86, "RPBE": 1.06, "ωB97M-V": 0.82, "r²SCAN+rVV10 in VASP": 0.81}, "agreement": "The slab's 4 methods with dispersion span 0.20 eV, or 25% of r²SCAN+rVV10's value.", "zero_point_term_to_add_eV": {"r²SCAN+rVV10": -0.04}}, {"quantity": "saddle's energy from the gas", "definition": "The energy of the saddle less that of the reactants apart. It's negative where the saddle lies below the gas's level.", "eV": {"r²SCAN+rVV10": -0.38, "CCSD(T) on a cluster": 0.07, "HSE06-D3(BJ)": -0.12, "rev-vdW-DF2": -0.24, "RPBE": 0.46, "ωB97M-V": -0.1, "r²SCAN+rVV10 in VASP": -0.37}, "agreement": "The slab's 4 methods with dispersion agree on the sign, and span 0.28 eV, or 74% of r²SCAN+rVV10's value. RPBE, without dispersion, has the opposite sign to r²SCAN+rVV10. CCSD(T) on a cluster has the opposite sign to r²SCAN+rVV10.", "zero_point_term_to_add_eV": {"r²SCAN+rVV10": 0.13}}, {"quantity": "reverse barrier", "definition": "The energy of the saddle less that of the path's end.", "eV": {"r²SCAN+rVV10": 0.96, "CCSD(T) on a cluster": 1.2, "HSE06-D3(BJ)": 1.09, "rev-vdW-DF2": 0.97, "RPBE": 1.36, "ωB97M-V": 1.05, "r²SCAN+rVV10 in VASP": 0.96}, "agreement": "The slab's 4 methods with dispersion span 0.13 eV, or 14% of r²SCAN+rVV10's value.", "zero_point_term_to_add_eV": {"r²SCAN+rVV10": -0.06}}, {"quantity": "largest rise", "definition": "Each method's own largest rise from one state to a later one, between the reactants and the products, among the states that it calculated. In r²SCAN+rVV10 it's from the path's end to the products apart.", "eV": {"r²SCAN+rVV10": 1.22, "CCSD(T) on a cluster": 1.03, "HSE06-D3(BJ)": 1.14, "rev-vdW-DF2": 1.15, "RPBE": 1.06, "ωB97M-V": 1.06, "r²SCAN+rVV10 in VASP": 1.23}, "agreement": "The slab's 4 methods with dispersion span 0.16 eV, or 13% of r²SCAN+rVV10's value.", "zero_point_term_to_add_eV": {"r²SCAN+rVV10": -0.19}}, {"quantity": "adsorption energy", "definition": "The energy of the adsorbed complex less that of the reactants apart. It's negative where the gas binds, before it reacts. Only places near the reacting sites were searched.", "eV": {"r²SCAN+rVV10": -1.17, "CCSD(T) on a cluster": -0.9, "HSE06-D3(BJ)": -1.11, "rev-vdW-DF2": -1.1, "RPBE": -0.6, "ωB97M-V": -0.93, "r²SCAN+rVV10 in VASP": -1.18}, "agreement": "The slab's 4 methods with dispersion agree on the sign, and span 0.24 eV, or 21% of r²SCAN+rVV10's value. RPBE, without dispersion, has the same sign as r²SCAN+rVV10.", "zero_point_term_to_add_eV": {"r²SCAN+rVV10": 0.17}}, {"quantity": "reaction energy", "definition": "The energy of the products apart less that of the reactants apart. It's negative where the step releases energy. The surface after was relaxed from this path's end, and may not be in its lowest form.", "eV": {"r²SCAN+rVV10": -0.12, "CCSD(T) on a cluster": -0.1, "HSE06-D3(BJ)": -0.07, "rev-vdW-DF2": -0.07, "RPBE": -0.2, "ωB97M-V": -0.09, "r²SCAN+rVV10 in VASP": -0.09}, "agreement": "The slab's 4 methods with dispersion agree on the sign, and span 0.05 eV, or 42% of r²SCAN+rVV10's value. RPBE, without dispersion, has the same sign as r²SCAN+rVV10.", "zero_point_term_to_add_eV": {"r²SCAN+rVV10": 0.0}}, {"quantity": "reaction energy before anything leaves", "definition": "The energy of the path's end less that of the reactants apart.", "eV": {"r²SCAN+rVV10": -1.34, "CCSD(T) on a cluster": -1.13, "HSE06-D3(BJ)": -1.21, "rev-vdW-DF2": -1.21, "RPBE": -0.9, "ωB97M-V": -1.15, "r²SCAN+rVV10 in VASP": -1.33}, "agreement": "The slab's 4 methods with dispersion agree on the sign, and span 0.19 eV, or 14% of r²SCAN+rVV10's value. RPBE, without dispersion, has the same sign as r²SCAN+rVV10.", "zero_point_term_to_add_eV": {"r²SCAN+rVV10": 0.18}}, {"quantity": "desorption energy of what leaves", "definition": "The energy of the products apart less that of the path's end. It includes the surface's relaxation afterwards, and no barrier to it was searched for.", "eV": {"r²SCAN+rVV10": 1.22, "CCSD(T) on a cluster": 1.03, "HSE06-D3(BJ)": 1.14, "rev-vdW-DF2": 1.15, "RPBE": 0.69, "ωB97M-V": 1.06, "r²SCAN+rVV10 in VASP": 1.23}, "agreement": "The slab's 4 methods with dispersion agree on the sign, and span 0.16 eV, or 13% of r²SCAN+rVV10's value. RPBE, without dispersion, has the same sign as r²SCAN+rVV10.", "zero_point_term_to_add_eV": {"r²SCAN+rVV10": -0.19}}], "rate_constants": {"about": "log₁₀ of rates in s⁻¹ over one saddle at one site, by harmonic transition-state theory. Each takes its method's energies, and r²SCAN+rVV10's quantum vibrations of the atoms that the zero-point terms cover, with those under 50 cm⁻¹ raised to that. The spread is that of the methods with dispersion. It isn't the whole error, since tunnelling, other paths, anharmonic motion and the other atoms' entropy are left out. None is given where a barrier is too low for the theory, or from a molecule that the method binds by under 3kT. They haven't been checked against measurements, and aren't rates of growth or etching.", "tables": [{"of": "From the adsorbed complex over the saddle. The molecule can desorb instead, so this doesn't rank gases by how readily they react. The products lie above this saddle, so the whole step can be far slower.", "rates": [{"celsius": 25, "log10_per_second": {"r²SCAN+rVV10": -0.8, "CCSD(T) on a cluster": -3.8, "HSE06-D3(BJ)": -4.2, "rev-vdW-DF2": -2.0, "RPBE": -5.3, "ωB97M-V": -1.3}, "spread_in_decades": 3.4}, {"celsius": 250, "log10_per_second": {"r²SCAN+rVV10": 4.6, "CCSD(T) on a cluster": 2.9, "HSE06-D3(BJ)": 2.7, "rev-vdW-DF2": 3.9, "RPBE": 2.0, "ωB97M-V": 4.3}, "spread_in_decades": 1.9}, {"celsius": 600, "log10_per_second": {"r²SCAN+rVV10": 7.4, "CCSD(T) on a cluster": 6.4, "HSE06-D3(BJ)": 6.3, "rev-vdW-DF2": 7.0, "RPBE": 5.9, "ωB97M-V": 7.2}, "spread_in_decades": 1.1}]}, {"of": "Backwards from the path's end over the saddle. The molecule can desorb instead, so this doesn't rank gases by how readily they react.", "rates": [{"celsius": 25, "log10_per_second": {"r²SCAN+rVV10": -3.9, "CCSD(T) on a cluster": -8.0, "HSE06-D3(BJ)": -6.0, "rev-vdW-DF2": -4.1, "RPBE": -10.6, "ωB97M-V": -5.4}, "spread_in_decades": 4.1}, {"celsius": 250, "log10_per_second": {"r²SCAN+rVV10": 2.4, "CCSD(T) on a cluster": 0.1, "HSE06-D3(BJ)": 1.2, "rev-vdW-DF2": 2.3, "RPBE": -1.4, "ωB97M-V": 1.6}, "spread_in_decades": 2.3}, {"celsius": 600, "log10_per_second": {"r²SCAN+rVV10": 5.7, "CCSD(T) on a cluster": 4.3, "HSE06-D3(BJ)": 4.9, "rev-vdW-DF2": 5.6, "RPBE": 3.4, "ωB97M-V": 5.2}, "spread_in_decades": 1.4}]}]}, "notes": ["Where two minima follow each other on the path, the saddle between them wasn't located. They can differ in conformation or in bonding.", "Si85–O120 parted between intermediate 1 and the path's end, along a rough scan that rose by 0.01 eV at most and stayed below the highest saddle.", "A separate search over sites and conformers found no product of this equation alone that lies more than 0.05 eV below this path's."], "states": {"about": "All of these are r²SCAN+rVV10's, unless a key names another method. An atom's number is its place in the cell, and a bonded neighbour is any atom within about 1.3 times the sum of the covalent radii, which at a saddle can be a mere contact. Energies count from the surface before the step, with any arriving gas far away. An imaginary wavenumber is from DFT's curvature along a direction that the optimiser's model gave, so its size is a lower limit. Stiff vibrations are the harmonic ones above 1300 cm⁻¹, of the atoms around the reacting bonds alone. A slab's gap and edges are those of the whole thin slab at its k-points, surface states and underside included, so they aren't the material's own. Where a molecule has no bound empty level, its LUMO is a state of its box. The dipole is the whole cell's, and is positive where its positive end is on top.", "in_order": [{"state": "the surface before the step", "is": "a minimum", "lengths_Å": {"Si85–O120": 1.64}, "stiff_vibrations_per_cm": [3461, 3602], "bonded_neighbours_Å": {"Si85": "O140 1.62, O78 1.62, O77 1.62, O120 1.64", "O120": "H127 0.97, Si85 1.64"}, "bader_charges_e": {"Si85": 3.35, "O120": -1.47}, "gap_eV": {"r²SCAN+rVV10": 6.47, "HSE06-D3(BJ)": 7.65}, "band_edges_from_the_vacuum_eV": {"r²SCAN+rVV10": {"highest_filled": -8.38, "lowest_empty": -1.91}, "HSE06-D3(BJ)": {"highest_filled": -9.3, "lowest_empty": -1.64}}, "dipole_e_Å": -0.06}, {"state": "the first arriving gas", "is": "a molecule of HF", "lengths_Å": {"F148–H149": 0.92}, "stiff_vibrations_per_cm": [4095], "bonded_neighbours_Å": {"F148": "H149 0.92", "H149": "F148 0.92"}, "bader_charges_e": {"F148": -0.72, "H149": 0.72}, "homo_lumo_gap_eV": {"r²SCAN+rVV10": 9.73, "HSE06-D3(BJ)": 10.74}}, {"state": "the second arriving gas", "is": "a molecule of HF", "lengths_Å": {"F150–H151": 0.92}, "stiff_vibrations_per_cm": [4095], "bonded_neighbours_Å": {"F150": "H151 0.92", "H151": "F150 0.92"}, "bader_charges_e": {"F150": -0.72, "H151": 0.72}, "homo_lumo_gap_eV": {"r²SCAN+rVV10": 9.73, "HSE06-D3(BJ)": 10.74}}, {"state": "the adsorbed complex", "is": "a minimum off the path, the lowest that was found with the gas whole, which may lie at another site", "energy_eV": -1.17, "lengths_Å": {"F150–H149": 4.37, "F148–H149": 0.97, "F150–H151": 0.97, "H149–O140": 1.5, "H151–O138": 1.5}, "stiff_vibrations_per_cm": [2984, 2997, 3228, 3368], "bonded_neighbours_Å": {"O138": "H145 0.99, Si90 1.63", "O140": "H147 0.99, Si85 1.63", "F148": "H149 0.97", "H149": "F148 0.97", "F150": "H151 0.97", "H151": "F150 0.97"}, "bader_charges_e": {"O138": -1.49, "O140": -1.5, "F148": -0.77, "H149": 0.74, "F150": -0.77, "H151": 0.74, "sum over the atoms from the gas": -0.06}, "gap_eV": {"r²SCAN+rVV10": 6.46, "HSE06-D3(BJ)": 7.65}, "dipole_e_Å": -0.37}, {"state": "the path's start", "is": "a minimum", "energy_eV": -0.93, "lengths_Å": {"Si85–F148": 3.44, "F150–H149": 1.64, "O120–H151": 1.38, "F148–H149": 0.94, "F150–H151": 1.01, "Si85–O120": 1.66}}, {"state": "the saddle", "is": "a saddle", "energy_eV": -0.38, "lengths_Å": {"Si85–F148": 2.05, "F150–H149": 1.15, "O120–H151": 1.02, "F148–H149": 1.13, "F150–H151": 1.46, "Si85–O120": 1.75}, "angles_deg": {"H149–F148–Si85": 116, "O120–Si85–F148": 78, "F148–H149–F150": 162, "H151–F150–H149": 77, "F150–H151–O120": 159, "Si85–O120–H151": 122}, "imaginary_wavenumber_per_cm": 241, "stiff_vibrations_per_cm": [1390, 1452, 1773, 2790, 2878, 3461], "bonded_neighbours_Å": {"Si85": "O140 1.61, O78 1.61, O77 1.67, O120 1.75, F148 2.05", "O120": "H127 1.01, H151 1.02, Si85 1.75", "F148": "H149 1.13, Si85 2.05", "H149": "F148 1.13, F150 1.15", "F150": "H149 1.15", "H151": "O120 1.02"}, "bader_charges_e": {"Si85": 3.36, "O120": -1.43, "F148": -0.8, "H149": 0.72, "F150": -0.76, "H151": 0.69}, "gap_eV": {"r²SCAN+rVV10": 6.45, "HSE06-D3(BJ)": 7.64}, "dipole_e_Å": -0.11}, {"state": "intermediate 1", "is": "a minimum", "energy_eV": -0.48, "lengths_Å": {"Si85–F148": 1.76, "F150–H149": 0.98, "O120–H151": 0.97, "F148–H149": 1.41, "F150–H151": 1.8, "Si85–O120": 1.83}}, {"state": "the path's end", "is": "a minimum", "energy_eV": -1.34, "lengths_Å": {"Si85–F148": 1.58, "F150–H149": 0.99, "O120–H151": 0.96, "F148–H149": 2.61, "F150–H151": 2.92, "Si85–O120": 4.28}, "stiff_vibrations_per_cm": [1652, 2712, 3393, 3430, 3853], "bonded_neighbours_Å": {"Si85": "F148 1.58, O78 1.61, O140 1.61, O77 1.62", "O120": "H151 0.96, H127 0.98", "F148": "Si85 1.58", "H149": "F150 0.99", "F150": "H149 0.99", "H151": "O120 0.96"}, "bader_charges_e": {"Si85": 3.36, "O120": -1.19, "F148": -0.87, "H149": 0.73, "F150": -0.78, "H151": 0.59}, "gap_eV": {"r²SCAN+rVV10": 6.47, "HSE06-D3(BJ)": 7.65}, "dipole_e_Å": 0.03}, {"state": "the surface after the step", "is": "a minimum", "lengths_Å": {"Si85–F148": 1.59}, "stiff_vibrations_per_cm": [3364], "bonded_neighbours_Å": {"Si85": "F148 1.59, O140 1.61, O78 1.61, O77 1.61", "F148": "Si85 1.59"}, "bader_charges_e": {"Si85": 3.36, "F148": -0.87}, "gap_eV": {"r²SCAN+rVV10": 6.29, "HSE06-D3(BJ)": 7.47}, "band_edges_from_the_vacuum_eV": {"r²SCAN+rVV10": {"highest_filled": -8.21, "lowest_empty": -1.92}, "HSE06-D3(BJ)": {"highest_filled": -9.13, "lowest_empty": -1.66}}, "dipole_e_Å": -0.08}, {"state": "the first leaving gas", "is": "a molecule of HF", "lengths_Å": {"F150–H149": 0.92}, "stiff_vibrations_per_cm": [4093], "bonded_neighbours_Å": {"H149": "F150 0.92", "F150": "H149 0.92"}, "bader_charges_e": {"H149": 0.72, "F150": -0.72}, "homo_lumo_gap_eV": {"r²SCAN+rVV10": 9.73, "HSE06-D3(BJ)": 10.74}}, {"state": "the second leaving gas", "is": "a molecule of H₂O", "lengths_Å": {"O120–H151": 0.96}, "stiff_vibrations_per_cm": [1641, 3811, 3913], "bonded_neighbours_Å": {"O120": "H151 0.96, H127 0.96", "H151": "O120 0.96"}, "bader_charges_e": {"O120": -1.14, "H151": 0.57}, "homo_lumo_gap_eV": {"r²SCAN+rVV10": 7.22, "HSE06-D3(BJ)": 7.97}}]}, "structures": {"about": "Positions in Å of the reacting groups and the atoms that hold them, with the vacuum along +z. The minima and saddles are r²SCAN+rVV10's. The slab is periodic in its plane, so two bonded atoms may be printed a cell apart.", "the path's start": "O77 -4.87 10.08 12.94; O78 -2.78 11.35 13.81; Si85 -3.94 10.33 14.24; O120 -5.00 10.94 15.37; H127 -5.96 10.88 15.17; O140 -3.13 9.08 14.87; F148 -1.99 11.83 16.64; H149 -2.82 12.09 17.01; F150 -4.43 12.39 17.18; H151 -4.71 11.73 16.47", "the saddle": "O77 -4.87 10.11 13.10; O78 -2.77 11.31 13.73; Si85 -3.89 10.38 14.42; O120 -5.28 10.91 15.35; H127 -6.24 10.80 15.05; O140 -3.20 9.01 14.90; F148 -3.02 11.17 16.11; H149 -3.68 11.85 16.73; F150 -4.59 12.44 17.12; H151 -5.19 11.51 16.16", "the path's end": "O77 -4.89 10.11 13.06; O78 -2.66 11.31 13.76; Si85 -3.86 10.37 14.28; O120 -6.70 11.13 17.39; H127 -7.17 10.92 16.55; O140 -3.10 9.10 14.91; F148 -4.67 11.13 15.41; H149 -6.05 12.41 17.21; F150 -5.66 13.31 17.07; H151 -7.39 11.18 18.06"}, "run_times": ["search for the step's paths with the learned potential PET-MAD and D3(BJ) (151 atoms): 8,254 s on 16 vCPUs (AMD EPYC).", "starts for a second search with the learned potential PET-MAD and D3(BJ) (151 atoms): 359 s on 8 vCPUs (Intel Xeon).", "searches for saddles and their ends with a learned potential, and not DFT (151 atoms): 74 s on one shared H100.", "single points on a second search's paths with the learned potential PET-MAD and D3(BJ) (151 atoms): 264 s on 4 vCPUs (AMD EPYC).", "r²SCAN+rVV10 relaxation in our DFT code, with the learned potential PET-MAD choosing the steps, 12 runs (146 to 151 atoms): 38 to 184 s each on 16 vCPUs (AMD EPYC, Intel Xeon).", "r²SCAN+rVV10 single point in our DFT code, with a search for lower electronic states, 16 runs (146 to 151 atoms): 57 to 144 s each on 16 vCPUs (AMD EPYC, Intel Xeon).", "r²SCAN+rVV10 relaxation of a molecule in our DFT code, with the learned potential PET-MAD choosing the steps, 3 runs (2 to 3 atoms): 11 to 34 s each on 8 vCPUs (AMD EPYC, Intel Xeon).", "r²SCAN+rVV10 single point of a molecule in our DFT code, with a search for lower electronic states, 3 runs (2 to 3 atoms): 17 to 31 s each on 8 vCPUs (AMD EPYC).", "r²SCAN+rVV10 search for saddles and their ends in our DFT code, with the learned potential PET-MAD choosing the steps (151 atoms): 1,264 s on 16 vCPUs (Intel Xeon).", "search for the lowest product with the learned potential PET-MAD and D3(BJ), 2 runs (149 to 151 atoms): 382 to 769 s each on 16 vCPUs (AMD EPYC).", "first guesses at the step's saddles with the learned potential PET-MAD and D3(BJ) (149 atoms): 435 s on 16 vCPUs (Intel Xeon).", "relaxations with a learned potential, and not DFT (146 atoms): 15 s on one shared H100.", "checks of the proposed structures with the learned potential PET-MAD and D3(BJ) (149 atoms): 32 s on 8 vCPUs (Intel Xeon).", "rev-vdW-DF2 single point of a molecule in our DFT code, with a search for lower electronic states, 3 runs (2 to 3 atoms): 9 to 21 s each on 8 vCPUs (AMD EPYC).", "RPBE single point of a molecule in our DFT code, with a search for lower electronic states, 3 runs (2 to 3 atoms): 6 to 8 s each on 8 vCPUs (AMD EPYC).", "HSE06-D3(BJ) single point of a molecule in our DFT code, with a search for lower electronic states, 3 runs (2 to 3 atoms): 12 to 22 s each on 8 vCPUs (AMD EPYC).", "ωB97M-V single point of a molecule in our DFT code, with a search for lower electronic states, 3 runs (2 to 3 atoms): 30 to 48 s each on 8 vCPUs (AMD EPYC, Intel Xeon).", "rev-vdW-DF2 single point in our DFT code, with a search for lower electronic states (147 atoms): 62 s on 16 vCPUs (AMD EPYC).", "RPBE single point in our DFT code, with a search for lower electronic states (147 atoms): 42 s on 16 vCPUs (AMD EPYC).", "HSE06-D3(BJ) single point in our DFT code, with a search for lower electronic states (147 atoms): 12 s on one H200.", "ωB97M-V single point in our DFT code, with a search for lower electronic states (147 atoms): 23 s on one H200.", "rev-vdW-DF2 single points on 4 structures in our DFT code, with a search for lower electronic states (151 atoms): 157 s on 16 vCPUs (AMD EPYC).", "RPBE single points on 4 structures in our DFT code, with a search for lower electronic states (151 atoms): 109 s on 16 vCPUs (AMD EPYC).", "HSE06-D3(BJ) single points on 4 structures in our DFT code, with a search for lower electronic states (151 atoms): 63 s on one H100.", "ωB97M-V single points on 4 structures in our DFT code, with a search for lower electronic states (151 atoms): 107 s on one H100.", "r²SCAN+rVV10 force constants by finite differences in our DFT code, 5 runs (146 to 151 atoms): 266 to 965 s each on 16 vCPUs (AMD EPYC, Intel Xeon).", "r²SCAN+rVV10 force constants by finite differences in our DFT code, 3 runs (2 to 3 atoms): 25 to 73 s each on 8 vCPUs (AMD EPYC).", "search for adsorbed complexes with the learned potential PET-MAD and D3(BJ), 2 runs (151 atoms): 678 to 749 s each on 16 vCPUs (AMD EPYC, Intel Xeon).", "single points of a molecule or a capped cluster in HSE06-D3(BJ), ωB97M-V, r²SCAN+rVV10, in a triple-zeta basis, in our DFT code, 8 runs (2 to 13 atoms): 3 to 12 s each on 8 vCPUs (AMD EPYC, Intel Xeon).", "CCSD(T) of a molecule or a capped cluster in a triple-zeta basis, with MP2 in a quadruple-zeta one, in our DFT code, 5 runs (2 to 9 atoms): 4 to 31 s each on 8 vCPUs (AMD EPYC).", "CCSD(T) of a molecule or a capped cluster in a triple-zeta basis, with MP2 in a quadruple-zeta one, in our DFT code, 3 runs (13 atoms): 26 to 42 s each on 16 vCPUs (AMD EPYC, Intel Xeon)."]}